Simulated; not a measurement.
{"formula": "Mn2FeTaO6", "space_group": "R3", "property": "piezoelectric response", "method": {"name": "r²SCAN+U (U = 1.7 eV on Mn and 2.5 eV on Fe), from the Berry phases and stresses of strained cells, the Born charges and the vibrations at Γ, at 0 K, with those charges from Berry phases, and with the electronic permittivity in HSE06, in its magnetic order", "program": "dft", "known_error": "In our tests of r²SCAN on three crystals like wurtzite, d₃₃ was 2 to 20% from the measured one, and a soft crystal's coefficients, or those whose electrons' and atoms' parts largely cancel, can be much further off; none of those tests was on a magnet."}, "notes": ["Perturbation theory here doesn't take r²SCAN with spin, so the electronic permittivity, on which k² and g rest in part, is HSE06's. In our tests HSE06's electronic permittivity was 5% below the measured one in MnO, and 7 to 25% below PBEsol+U's in four oxides.", "The coefficients are the independent ones of one domain, in Voigt's notation, with x along a and y in the plane of a and b. e is for a held strain, and d for a free crystal. Both change sign in the inverted crystal.", "The values leave out spin–orbit coupling.", "The remaining notes are on the crystal's structure and ground state.", "A non-collinear magnetic order, of which none was calculated, may be lower.", "In our tests on oxides, the gap in r²SCAN with a U missed measured ones by 0.5 eV on average, and was about as often too wide as too narrow.", "r²SCAN+U can choose the wrong magnetic order, or give one to a crystal that really has none."], "structure": {"cell": {"a": 5.269, "c": 13.924}, "sites": [["Mn", "3a", 0, 0, 0], ["Mn", "3a", 0, 0, 0.4968], ["Fe", "3a", 0, 0, 0.7204], ["Ta", "3a", 0, 0, 0.2172], ["O", "9b", 0.0519, 0.3412, 0.2853], ["O", "9b", 0.0541, 0.7025, 0.7867]], "relaxed_in": "r²SCAN+U (U = 1.7 eV on Mn and 2.5 eV on Fe)", "starting_structure": "a calculated one from the Materials Project"}, "values": {"largest_longitudinal_e_C_per_m2": 2.0, "largest_longitudinal_d_pC_per_N": 10.2, "largest_shear_d_pC_per_N": 18.6, "size_of_hydrostatic_d_pC_per_N": 6.2, "largest_longitudinal_g_mV_m_per_N": 41.0, "largest_thickness_coupling_k2_percent": 6.6, "largest_shear_thickness_coupling_k2_percent": 9.0, "largest_clamped_film_e31f_C_per_m2": 1.3, "largest_harvesting_figure_GPa": 7.1, "e_C_per_m2": {"e11": -0.03, "e14": 0.2, "e15": 1.04, "e22": 0.61, "e31": 0.3, "e33": 2.0}, "d_pC_per_N": {"d11": -0.4, "d14": 2.9, "d15": 15.8, "d22": 4.8, "d31": -1.9, "d33": 10.1}, "elastic_constants_GPa": {"C11": 316, "C12": 155, "C13": 121, "C33": 245, "C44": 72.0, "C14": 10.2, "C15": 0.2}}, "ground_state": {"method": "r²SCAN+U", "program": "dft", "energy_above_hull_meV_per_atom": 29, "magnetic_order": "antiferromagnetic"}, "notes_on_the_results": {"notes": ["The longitudinal e is largest in size along c, at +2.00 C/m². Of that, +0.24 comes from the electrons with the atoms held, and +1.76 from the atoms' shifts, to which the vibration at 228 cm⁻¹ (69% O and 24% Fe, by kinetic energy) gives +0.97.", "A plate's most nearly longitudinal thickness vibration has a coupling k² of up to 6.6%, with the plate's normal along c. Along it, the static permittivity with the cell held is 26.0, and the stiffness against stretching is 245 GPa. A shear thickness vibration's k² is up to 9.0%, with the normal along (x, y, z) = (0.54, 0.84, 0.08). Its motion is along (x, y, z) = (−0.51, 0.26, 0.82), with an e of 1.21 C/m² in size and a stiffness at zero field of 65.4 GPa. The static permittivity along that normal is 25.5.", "In a film that its substrate holds in the plane, the transverse coefficient e₃₁,f, which is the charge on its faces for a stretch in the plane, is up to 1.30 C/m² in size, with the film's normal along (x, y, z) = (−0.04, 0.93, 0.36). With that normal, e₃₁,f is −1.30 C/m² for a stretch along (x, y, z) = (0.97, −0.06, 0.24), against −0.45 for one across that. Of the −1.30, +0.06 comes from the electrons with the atoms held, and −1.36 from the atoms' shifts. The harvesting figure e₃₁,f²/ε is up to 7.1 GPa, with the normal along (x, y, z) = (−0.03, 0.93, 0.36), where the film's relative permittivity is 27.2.", "In size, the largest longitudinal d is 10.2 pC/N, along (x, y, z) = (0.00, 0.64, 0.77). The largest voltage coefficient g of a plate with electrodes on its faces, which is d over the free crystal's permittivity, both along its normal, is 41.0 mV m/N, along (x, y, z) = (0.00, 0.64, 0.77). The largest shear coefficient of any cut is 18.6 pC/N in size, with the field along (x, y, z) = (0.55, 0.83, 0.06), and the shear in a plane that contains the field. The hydrostatic coefficient, which is the polarisation that an equal pressure on all sides gives, is 6.2 pC/N in size. For a field along the polar axis, in whichever sense gives the larger result, the least of the three principal strain coefficients is −1.9 pC/N.", "For comparison, the crystal was relaxed again and calculated wholly in PBEsol, with a U of 3.5 eV on Fe and 3.9 eV on Mn. Its volume there is 0.2% smaller. Its gap on the k-mesh is then 1.75 eV. That gives a largest longitudinal e of 1.99 C/m² and d of 11.0 pC/N. That relaxation, and any run in PBEsol with phonons or Berry phases, count in this record's times, but not in its values."]}, "run_times": {"this_property": ["r²SCAN+U finite-difference Γ-point phonons with their ground state (20 atoms, 64 k-points, spin-polarised): 5.4 min on 16 vCPUs (Intel Xeon).", "r²SCAN+U single point with Berry-phase polarisation, 26 runs (20 atoms, spin-polarised): from 20 s to 73 s (both of those: 6×6×6 k-mesh) on 16 vCPUs, summing to 19 min.", "HSE06 single point (20 atoms, 25 k-points, spin-polarised): 21 s on 16 vCPUs (AMD EPYC).", "HSE06 DFPT permittivity and Born charges with their ground state (20 atoms, 25 k-points, further k-points of its own for the field's response, spin-polarised): 2.4 min on 32 vCPUs (AMD EPYC).", "PBEsol+U single point (20 atoms, 49 k-points, spin-polarised): 10 s on 4 vCPUs (AMD EPYC).", "PBEsol+U single point (20 atoms, 196 k-points, spin-polarised): 13 s on 16 vCPUs (AMD EPYC).", "PBEsol+U relaxation (20 atoms, 49 k-points, spin-polarised, 5 steps): 6 s on 16 vCPUs (AMD EPYC).", "PBEsol+U single point with band energies, 3 runs (20 atoms, 196 k-points, spin-polarised): from 11 s (bands at 15 k-points) to 21 s (bands at 48 k-points) on 16 vCPUs (AMD EPYC), summing to 44 s.", "PBEsol+U DFPT Γ-point phonons, permittivity and Born charges with their ground state (20 atoms, 64 k-points, further k-points of its own for the field's response, spin-polarised): 70 s on 16 vCPUs (AMD EPYC).", "PBEsol+U single point with Berry-phase polarisation, 5 runs (20 atoms, 7×7×7 k-mesh, spin-polarised): 16 to 37 s each on 16 vCPUs (AMD EPYC), summing to 2.5 min.", "Together these used 9.1 vCPU-hours."]}}